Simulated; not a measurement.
{"formula": "Ag3BO3", "space_group": "R-3c", "property": "dielectric response", "method": {"name": "r²SCAN perturbation theory, at 0 K", "program": "dft", "known_error": "In our tests against measurements, in r²SCAN, electronic permittivities over 5, in transition metals' compounds, were typically 16% too high (12 crystals), and static ones under 20 in those compounds were 13% off (10, mostly measured at room temperature)."}, "notes": ["In our tests on crystals that have gaps under 1.5 eV and no Pb or Bi, the electronic permittivity was up to 40% off.", "The indices and the reflectance, at normal incidence, hold well below the gap and above the vibrations, and the polarisability is by Clausius and Mossotti's relation. A single permittivity is a mean over directions, and the single index and the reflectance follow from the mean electronic permittivity. The principal indices are listed lowest first, and the birefringence is their spread.", "Tensors have x along a and y in the plane of a and b, and a Born tensor is that of the atom at its site's listed position, with a row for each direction of the field.", "The listed frequencies are harmonic, at Γ and transverse, with each degenerate set given once. Stability away from Γ wasn't calculated.", "The remaining notes are on the crystal's structure and ground state.", "r²SCAN puts Cu's and Ag's filled d levels too high, so such a compound's gap is typically 0.8 to 1.5 eV too narrow, and can close."], "caution": "Some of these results are doubtful; see the notes after them.", "values": {"static_permittivity": 10.7, "electronic_permittivity": 5.0, "ionic_permittivity": 5.72, "refractive_index": 2.24, "principal_refractive_indices": [2.134, 2.286, 2.286], "birefringence": 0.152, "reflectance_below_the_gap": 0.146, "electronic_polarisability_Å3_per_formula_unit": 13.0, "static_permittivity_tensor": [[8.96, 0, 0], [0, 8.96, 0], [0, 0, 14.2]], "electronic_permittivity_tensor": [[5.23, 0, 0], [0, 5.23, 0], [0, 0, 4.56]], "born_charges_e": [{"site": "Ag", "mean": 1.18, "tensor": [[1.52, 0.29, -0.27], [0.21, 0.79, 0.09], [-0.22, 0.03, 1.23]]}, {"site": "B", "mean": 2.13, "tensor": [[3.07, 0.06, 0], [-0.06, 3.07, 0], [0, 0, 0.25]]}, {"site": "O", "mean": -1.89, "tensor": [[-1.78, 0.4, -0.14], [0.56, -2.58, 0.01], [-0.05, -0.04, -1.31]]}], "infrared_active_frequencies_cm-1": [47, 51, 60, 69, 86, 89, 119, 122, 173, 220, 323, 399, 435, 611, 646, 684, 926, 1220, 1238], "permittivity_that_each_adds": [0.28, 0.3, 0.03, 1.18, 0.24, 0.16, 0.73, 1.65, 0.01, 0.28, 0.03, 0.33, 0.05, 0.0, 0.04, 0.05, 0.0, 0.27, 0.09], "other_optical_frequencies_cm-1": [34, 47, 47, 53, 55, 59, 67, 68, 70, 98, 98, 99, 100, 104, 106, 128, 163, 201, 204, 229, 308, 353, 354, 399, 449, 610, 643, 697, 699, 720, 934, 943, 944, 1216, 1238], "highest_polar_longitudinal_frequency_cm-1": 1289}, "structure": {"cell": {"a": 9.93, "c": 13.399}, "sites": [["Ag", "36f", 0.0025, 0.4945, 0.1232], ["B", "12c", 0, 0, 0.1252], ["O", "36f", 0.0093, 0.143, 0.1247]], "relaxed_in": "r²SCAN", "starting_structure": "a measured one from the Crystallography Open Database"}, "ground_state": {"method": "r²SCAN", "program": "dft", "energy_above_hull_meV_per_atom": 0, "magnetic_order": "none"}, "notes_on_the_results": {"notes": ["The k-mesh may be coarse for the vibrations. It wasn't refined further, since a small error in their forces would change the static permittivity by under 4%.", "The least direct gap is only 1.34 eV in r²SCAN, whose gaps are usually too narrow, so the electronic permittivity and the figures that grow with it may be too large. In our tests r²SCAN's ε∞ was 7% above measurement in GaAs, but 29% in Cu₂O, whose band edge has d states.", "Of the 5.72 that the ions add to the mean permittivity, 1.65 comes from the vibration at 122 cm⁻¹ (kinetic energy 75% O and 19% Ag), 1.18 from that at 69 cm⁻¹ (88% Ag) and 0.73 from that at 119 cm⁻¹ (59% Ag and 39% O). The lowest vibration that adds 0.1 or more is at 47 cm⁻¹ (94% Ag), and adds 0.28. The polar vibrations' mean frequency, weighted by what each adds and taken over inverse squares, is 89 cm⁻¹.", "The lowest optical vibration's kinetic energy is 81% Ag and 16% O, and the highest one's 73% B and 27% O.", "The structure's symmetry forbids piezoelectricity."]}, "run_times": {"this_property": ["r²SCAN DFPT Γ-point phonons, permittivity and Born charges with their ground state (28 atoms, 80 k-points, further k-points of its own for the field's response): 3.0 min on 16 vCPUs (AMD EPYC)."]}}